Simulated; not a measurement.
{"formula": "Sr2Sb2O2Se3", "space_group": "C2/m", "property": "Seebeck coefficient against doping and temperature", "of": {"carriers": "holes"}, "method": {"name": "Boltzmann equation at a constant relaxation time, on r²SCAN's bands with spin–orbit coupling", "program": "The DFT code and BoltzTraP2 26.3.1", "known_error": "In our tests on 18 doped crystals with gaps under 1 eV in r²SCAN, it missed 76 measured coefficients by 24 μV/K in the median, and nine in ten by under 100."}, "notes": ["BoltzTraP2 interpolated the bands from 512 k-points that symmetry leaves distinct, and misses further points near the edges by about 1 meV.", "Each mass is that of one parabolic band with as many holes and the same conductivity or Seebeck coefficient. Those are of the holes alone, and count the undoped crystal's own among them.", "The values without an axis are for grains of all orientations side by side. In so low a symmetry the axes are the conductivity's principal ones, which are found anew at each doping and temperature.", "While one sign of carrier conducts, the coefficient depends on how the relaxation time changes with energy, and not on its length. The second set of values has scattering in proportion to the density of states, which in doped crystals missed measurements by more, nearly always falling short, and sometimes had the wrong sign.", "Doping only moves the Fermi level in the static crystal's bands, which is crude at 10²¹ per cm³. Phonon drag and polarons are left out, and whether the crystal can be so doped or so heated isn't calculated.", "The remaining notes are on the crystal's structure and ground state.", "A measured crystal that otherwise matches it is reported with a distortion to a lower symmetry, which the calculated one lacks."], "caution": "Some of these results are doubtful; see the notes after them.", "structure": {"cell": {"a": 13.393, "b": 4.036, "c": 9.559, "beta": 123.41}, "sites": [["Sr", "4i", 0.1022, 0, 0.3938], ["Sb", "4i", 0.3082, 0, 0.8553], ["O", "4i", 0.3137, 0, 0.6547], ["Se", "2a", 0, 0, 0], ["Se", "4i", 0.3686, 0, 0.2966]], "relaxed_in": "r²SCAN", "starting_structure": "a measured one from the Crystallography Open Database"}, "values": {"net_doping_per_cm3": [1e+18, 1e+19, 1e+20, 1e+21], "seebeck_coefficient_microvolt_per_K": {"300 K": [407, 216, 82, 32], "600 K": [517, 322, 160, 61], "900 K": [484, 396, 218, 84]}, "seebeck_coefficient_with_scattering_by_density_of_states_microvolt_per_K": {"300 K": [354, 168, 31, 1], "600 K": [442, 248, 80, 16], "900 K": [455, 303, 125, 31]}, "seebeck_coefficient_by_axis_microvolt_per_K": {"best conducting": {"300 K": [401, 210, 77, 33], "600 K": [508, 314, 152, 62], "900 K": [524, 388, 211, 84]}, "second": {"300 K": [423, 232, 93, 33], "600 K": [537, 342, 174, 62], "900 K": [407, 412, 231, 86]}, "third": {"300 K": [401, 211, 79, 27], "600 K": [510, 316, 155, 53], "900 K": [550, 388, 210, 74]}}, "conductivity_over_relaxation_time_1e18_per_ohm_m_s": {"300 K": [0.078, 0.77, 7.2, 60], "600 K": [0.074, 0.73, 7.0, 57], "900 K": [0.082, 0.69, 6.7, 55]}, "conductivity_over_relaxation_time_by_axis_1e18_per_ohm_m_s": {"best conducting": {"300 K": [0.15, 1.5, 13, 99], "600 K": [0.14, 1.4, 13, 95], "900 K": [0.14, 1.2, 12, 91]}, "second": {"300 K": [0.061, 0.62, 7.0, 69], "600 K": [0.067, 0.67, 7.1, 66], "900 K": [0.088, 0.69, 7.0, 63]}, "third": {"300 K": [0.018, 0.17, 1.5, 11], "600 K": [0.016, 0.16, 1.5, 11], "900 K": [0.016, 0.14, 1.4, 10]}}, "undoped_seebeck_coefficient_microvolt_per_K": {"600 K": -18, "900 K": 22}, "undoped_seebeck_coefficient_with_scattering_by_density_of_states_microvolt_per_K": {"600 K": 343, "900 K": 271}, "undoped_seebeck_coefficient_by_axis_microvolt_per_K": {"best conducting": {"600 K": -403, "900 K": -223}, "second": {"600 K": 350, "900 K": 246}, "third": {"600 K": 596, "900 K": 429}}, "undoped_conductivity_over_relaxation_time_1e18_per_ohm_m_s": {"600 K": 0.0012, "900 K": 0.042}, "undoped_conductivity_over_relaxation_time_by_axis_1e18_per_ohm_m_s": {"best conducting": {"600 K": 0.0018, "900 K": 0.062}, "second": {"600 K": 0.0017, "900 K": 0.058}, "third": {"600 K": 0.00016, "900 K": 0.0057}}, "undoped_carriers_of_each_sign_per_cm3": {"600 K": 8500000000000000.0, "900 K": 3.3e+17}, "fermi_level_below_the_valence_band_top_eV": {"300 K": [-0.06, 0.01, 0.14, 0.43], "600 K": [-0.17, -0.05, 0.11, 0.41], "900 K": [-0.31, -0.14, 0.07, 0.4]}, "conductivity_mass_in_electron_masses": {"300 K": [0.36, 0.37, 0.39, 0.47], "600 K": [0.38, 0.38, 0.4, 0.49], "900 K": [0.41, 0.41, 0.42, 0.52]}, "seebeck_mass_in_electron_masses": {"300 K": [0.51, 0.51, 0.62, 1.1], "600 K": [0.6, 0.61, 0.72, 1.0], "900 K": [0.72, 0.73, 0.8, 0.98]}, "highest_power_factor_over_relaxation_time_1e10_W_per_m_K2_s": {"300 K": 7.3, "600 K": 25, "900 K": 45}, "doping_at_that_power_factor_per_cm3": {"300 K": 4e+20, "600 K": 5e+20, "900 K": 5e+20}, "seebeck_coefficient_at_that_power_factor_microvolt_per_K": {"300 K": 55, "600 K": 91, "900 K": 123}, "with_a_coefficient_of_at_least_100_microvolt_per_K": {"highest_power_factor_over_relaxation_time_1e10_W_per_m_K2_s": {"300 K": 4.4, "600 K": 25}, "doping_at_that_power_factor_per_cm3": {"300 K": 6e+19, "600 K": 4e+20}, "seebeck_coefficient_at_that_power_factor_microvolt_per_K": {"300 K": 101, "600 K": 101}}, "gap_of_these_bands_eV": 0.88}, "ground_state": {"method": "r²SCAN", "program": "dft", "energy_above_hull_meV_per_atom": 0, "magnetic_order": "none"}, "notes_on_the_results": {"notes": ["The undoped crystal's own electrons and holes change the coefficient by 10 μV/K or more up to 10¹⁸ per cm³ at 900 K, and the second set's often at heavier doping and lower temperature too. Those values hang on the gap, and on giving electrons and holes the same relaxation time. r²SCAN usually makes a gap too narrow. HSE06 gives these bands a gap of 1.12 eV.", "The bands have a gap of 0.88 eV, against a gap of 0.94 eV without spin–orbit coupling.", "Within 0.3 eV of their top, the valence bands have maxima at the zone-boundary point k = (1, 0, 0) (one valley) and at a point near k = (0.01, 0.24, 0.49) (2 valleys, 0.17 eV lower). Here k is in the reciprocal axes of the conventional cell. Valleys with a barrier of under 15 meV between them count as one.", "The undoped values hang on the gap, and the coefficient above all on the assumption that electrons and holes have the same relaxation time. At 600 K the two sets disagree even in its sign, so the bands alone don't settle it. At 600 K they hold only for a perfect crystal, since a real one's defects can outnumber so few carriers. At 300 K the gap is too wide for the sums to give them.", "The highest power factor is sought among the dopings of 10¹⁷ to 10²¹ per cm³ that give the coefficient the carriers' own sign, and leave the Fermi level within 0.5 eV of the gap. At 300 and 600 K its coefficient is under 100 μV/K in size, so the carriers' own conduction of heat would leave a poor thermoelectric.", "The remaining notes are on the crystal's structure and ground state.", "The crystal's relaxation began in space group P2_1/c with 18 atoms in the primitive cell, and ended within 0.03 Å of the higher symmetry of space group C2/m.", "Without spin–orbit coupling, a narrow gap in r²SCAN of a compound of Sb, Te, Hg or Tl can be too wide as well as too narrow."]}, "run_times": {"this_property": ["r²SCAN+SOC single point with band energies, 3 runs (9 atoms, 108 k-points): from 27 s (bands at 58 k-points) to 57 s (bands at 257 k-points) on 16 vCPUs (AMD EPYC), summing to 2.3 min.", "BoltzTraP2, band interpolation and Boltzmann transport (9 atoms, 4 bands, 512 irreducible k-points): 5 s on 4 vCPUs (AMD EPYC).", "BoltzTraP2, band interpolation and search for valleys (9 atoms, 4 bands, 512 irreducible k-points): 4 s on 4 vCPUs (AMD EPYC).", "Together these used 37 vCPU-minutes."]}}